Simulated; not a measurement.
{"formula": "Ni15CuGe4", "space_group": "P4/mmm", "property": "plasma frequency and Fermi velocity", "method": {"name": "r²SCAN", "program": "The DFT code and BoltzTraP2 26.3.1", "known_error": "In our tests on 28 metals, its plasma frequencies missed the measured ones by 13% in the median and were mostly too high, most of all in the magnets Fe and FeSn, at 1.7 and 2.6 times the measured."}, "notes": ["BoltzTraP2 interpolated the bands from 1600 irreducible k-points. The sums over the Fermi surface are at 300 K, without spin–orbit coupling. The plasma frequency is Drude's, unscreened. All electrons are taken to have one mean free path λ, which isn't calculated. Correlations that make electrons heavier are left out.", "These are the figures of the magnetic order that is given, and can change much with that order.", "The remaining notes are on the crystal's structure and ground state.", "r²SCAN can give a metal moments that are too large, or that the real one lacks, and can choose the wrong order."], "caution": "The crystal's structure or ground state is in some doubt; see the notes after the results.", "structure": {"cell": {"a": 3.531, "c": 17.61}, "sites": [["Ni", "1a", 0, 0, 0], ["Ni", "2e", 0, 0.5, 0.5], ["Ni", "2g", 0, 0, 0.2001], ["Ni", "2g", 0, 0, 0.3998], ["Ni", "4i", 0, 0.5, 0.0987], ["Ni", "4i", 0, 0.5, 0.299], ["Cu", "1c", 0.5, 0.5, 0], ["Ge", "2h", 0.5, 0.5, 0.1967], ["Ge", "2h", 0.5, 0.5, 0.3993]], "relaxed_in": "r²SCAN", "starting_structure": "a calculated one from the Alexandria database"}, "values": {"plasma_frequency_eV": 2.34, "rms_fermi_velocity_1e5_m_per_s": 1.8, "resistivity_times_mean_free_path_1e-16_ohm_m2": 19.7, "lowest_plasma_frequency_eV": 1.6, "highest_plasma_frequency_eV": 2.63, "resistivity_times_mean_free_path_along_best_axis_1e-16_ohm_m2": 15.5, "resistivity_times_mean_free_path_along_worst_axis_1e-16_ohm_m2": 43.3, "spin_polarisation_of_current_percent": 11}, "ground_state": {"method": "r²SCAN", "program": "dft", "energy_above_hull_meV_per_atom": 22, "magnetic_order": "ferromagnetic", "kind_of_order_is_decided_in_this_method": false}, "notes_on_the_results": {"notes": ["The plasma frequency is 2.63 eV in the ab plane and 1.60 along c, with a root mean square of 2.34.", "The resistivity times λ is 15.5 × 10⁻¹⁶ Ω m² in the ab plane and 43.3 along c, with a harmonic mean of 19.7.", "The mean plasma frequency is 1.74 eV for the majority spin and 1.56 eV for the minority spin, which add in squares. In these sums the two spins have 0.11 and 0.60 states per eV and atom, with root-mean-square velocities of 3.45 and 1.30 × 10⁵ m/s. With one relaxation time, the current's spin polarisation is 11%, in favour of the majority spin.", "The remaining notes are on the crystal's structure and ground state.", "The magnetic order is undecided, since the lowest states are too close to rank with confidence."]}, "run_times": {"this_property": ["r²SCAN single point with band energies, 22 runs (20 atoms, 968 k-points, spin-polarised): from 59 s (bands at 228 k-points) to 3.9 min (bands at 112 k-points) on 16 vCPUs, summing to 46 min.", "BoltzTraP2, band interpolation and Boltzmann transport, 5 runs (20 atoms, 34 bands): from 5 s (56 irreducible k-points) to 17 s (1,600 irreducible k-points) on 4 vCPUs, summing to 45 s.", "Together these used 12 vCPU-hours."]}}